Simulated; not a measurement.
{"series": "In on the Hf site of amorphous HfO₂ in a stack of amorphous HfO₂ on amorphous In₃GaZn₂O₈, by its depth at interface 1, amorphous In₃GaZn₂O₈ under amorphous HfO₂", "what_changes": "its depth, and with it the local bonds and strain, and the potential of any built-in field, which in a glass is an accident of this small cell", "about": "These values are gathered from the members' own records, and the series may have further members that aren't given here. A pair of members is compared in the methods that have both. The methods disagree on it if two put it in opposite orders, each by more than any stated margin, and it's otherwise too close to tell if one is within that margin. Signs are counted likewise. A percentage is null where the mean size is within the margin. Agreement between methods doesn't show that they're right.", "quantities": [{"quantity": "the level +1/0, in eV over the valence edge of amorphous In₃GaZn₂O₈", "methods_and_checks": ["Plane-wave PAW DFT, with waves that fade out about a cutoff of 510 eV and end at 561, the one k-point (¼, ¼, ¼) and 0.01 eV of Gaussian smearing. The meta-GGA r²SCAN and the screened hybrid HSE06 each relaxed all the atoms, at a fixed lattice. Each cell is a periodic stack of 200 to 350 atoms or so, and a charge's images are corrected for in a model of layered dielectrics. Each charge has the lowest form that a search found near that site with the charge kept at the defect. Where a level lies outside the stack's gap, one of its charges is only metastable, and may lie several eV over a form that gives its carrier to the bands. A layer's band edges are calculated apart, in the same functional on a k-mesh, and lined up by the potential at its inner atoms. They are the bulk material's, and lack a thin layer's confinement, though a monolayer's are those of the lone sheet. A crystal's have r²SCAN's shift from spin–orbit coupling, which nothing else has, and a glass's lie in the tails of its bands. Against 10 measured levels of dangling bonds at Si and SiC under SiO₂, HSE06 was 0.58 eV off on average (28% of the gap). That failed our check, as it did no better between like cases than predicting no change. On Si its +1/0 levels were on average 0.31 eV too low (28%), and its 0/−1 levels 0.13 eV too high (12%). On SiC those of a C adatom over a second-layer C, which may not be the measured centre, were 2.01 eV too high (62%). Against 46 measured levels of main-group defects in bulk crystals, placed in the middle of such stacks' channels, HSE06 gave a value for 43, and was 0.13 eV off on average (7% of the gap). That missed our marks, but beat predicting no change between like cases. Against 24 measured levels of transition metals placed likewise, HSE06 was 0.18 eV off on average (13% of the gap). That passed our check. Against 9 measured levels in insulators, which are less surely assigned, HSE06 gave a value for 7, and was 0.54 eV off on average (8% of the insulator's calculated gap), mostly too low. That missed our marks, but beat predicting no change between like cases. Against 36 measured valence offsets at insulators, HSE06 was 0.73 eV off on average (36% of their size), mostly too low. That missed our marks, but beat predicting no change between like cases. HSE06's isotropic hyperfine couplings were a median of 22% from 9 measured ones. That missed our marks, but beat predicting no change between like cases."], "members": [{"member": "0.0 Å into the amorphous In₃GaZn₂O₈ from interface 1, amorphous In₃GaZn₂O₈ under amorphous HfO₂ (at Hf144, which was bonded to six O)", "note": "In HSE06 these two charges are never the lowest together. In HSE06's charge +1 the stack's own anions have bonded to each other (O88–O193), which takes two holes. A level that makes such a bond may be the stack's own, and the search reaches it beside only some defects.", "HSE06": 1.6, "HISS": 2.12, "TASK": 0.42, "r²SCAN": 0.46}, {"member": "2.1 Å into the amorphous HfO₂ from interface 1, amorphous In₃GaZn₂O₈ under amorphous HfO₂ (at Hf178, which was bonded to eight O)", "note": "In HSE06 these two charges are never the lowest together. In HSE06's charge +1 the stack's own anions have bonded to each other (O97–O242), which takes two holes. A level that makes such a bond may be the stack's own, and the search reaches it beside only some defects.", "HSE06": 1.25, "HISS": 1.65, "TASK": 0.04, "r²SCAN": 0.15}], "agreement": {"margin": 0.05, "HISS against HSE06": {"on_each_member's_sign": {"agree": 2, "disagree": 0}, "on_each_pair's_order": {"agree": 1, "disagree": 0}, "mean_difference": 0.46, "mean_absolute_difference_as_percent_of_the_mean_size": 32.3, "mean_absolute_difference_in_changes_between_members_as_percent_of_their_mean_size": 34.3}, "TASK against HSE06": {"on_each_member's_sign": {"agree": 1, "disagree": 0, "too_close_to_tell": 1}, "on_each_pair's_order": {"agree": 1, "disagree": 0}, "mean_difference": -1.2, "mean_absolute_difference_as_percent_of_the_mean_size": 83.9, "mean_absolute_difference_in_changes_between_members_as_percent_of_their_mean_size": 8.6}, "r²SCAN against HSE06": {"on_each_member's_sign": {"agree": 2, "disagree": 0}, "on_each_pair's_order": {"agree": 1, "disagree": 0}, "mean_difference": -1.12, "mean_absolute_difference_as_percent_of_the_mean_size": 78.6, "mean_absolute_difference_in_changes_between_members_as_percent_of_their_mean_size": 11.4}}}, {"quantity": "the level +1/−1, in eV over the valence edge of amorphous In₃GaZn₂O₈", "methods_and_checks": ["Plane-wave PAW DFT, with waves that fade out about a cutoff of 510 eV and end at 561, the one k-point (¼, ¼, ¼) and 0.01 eV of Gaussian smearing. The meta-GGA r²SCAN and the screened hybrid HSE06 each relaxed all the atoms, at a fixed lattice. Each cell is a periodic stack of 200 to 350 atoms or so, and a charge's images are corrected for in a model of layered dielectrics. Each charge has the lowest form that a search found near that site with the charge kept at the defect. Where a level lies outside the stack's gap, one of its charges is only metastable, and may lie several eV over a form that gives its carrier to the bands. A layer's band edges are calculated apart, in the same functional on a k-mesh, and lined up by the potential at its inner atoms. They are the bulk material's, and lack a thin layer's confinement, though a monolayer's are those of the lone sheet. A crystal's have r²SCAN's shift from spin–orbit coupling, which nothing else has, and a glass's lie in the tails of its bands. Against 10 measured levels of dangling bonds at Si and SiC under SiO₂, HSE06 was 0.58 eV off on average (28% of the gap). That failed our check, as it did no better between like cases than predicting no change. On Si its +1/0 levels were on average 0.31 eV too low (28%), and its 0/−1 levels 0.13 eV too high (12%). On SiC those of a C adatom over a second-layer C, which may not be the measured centre, were 2.01 eV too high (62%). Against 46 measured levels of main-group defects in bulk crystals, placed in the middle of such stacks' channels, HSE06 gave a value for 43, and was 0.13 eV off on average (7% of the gap). That missed our marks, but beat predicting no change between like cases. Against 24 measured levels of transition metals placed likewise, HSE06 was 0.18 eV off on average (13% of the gap). That passed our check. Against 9 measured levels in insulators, which are less surely assigned, HSE06 gave a value for 7, and was 0.54 eV off on average (8% of the insulator's calculated gap), mostly too low. That missed our marks, but beat predicting no change between like cases. Against 36 measured valence offsets at insulators, HSE06 was 0.73 eV off on average (36% of their size), mostly too low. That missed our marks, but beat predicting no change between like cases. HSE06's isotropic hyperfine couplings were a median of 22% from 9 measured ones. That missed our marks, but beat predicting no change between like cases."], "members": [{"member": "0.0 Å into the amorphous In₃GaZn₂O₈ from interface 1, amorphous In₃GaZn₂O₈ under amorphous HfO₂ (at Hf144, which was bonded to six O)", "note": "In HSE06's charge +1 the stack's own anions have bonded to each other (O88–O193), which takes two holes. A level that makes such a bond may be the stack's own, and the search reaches it beside only some defects.", "HSE06": 1.17, "HISS": 1.63, "TASK": 0.11, "r²SCAN": 0.23}, {"member": "2.1 Å into the amorphous HfO₂ from interface 1, amorphous In₃GaZn₂O₈ under amorphous HfO₂ (at Hf178, which was bonded to eight O)", "note": "In HSE06's charge +1 the stack's own anions have bonded to each other (O97–O242), which takes two holes. A level that makes such a bond may be the stack's own, and the search reaches it beside only some defects.", "HSE06": 0.98, "HISS": 1.43, "TASK": -0.13, "r²SCAN": 0.04}], "agreement": {"margin": 0.05, "HISS against HSE06": {"on_each_member's_sign": {"agree": 2, "disagree": 0}, "on_each_pair's_order": {"agree": 1, "disagree": 0}, "mean_difference": 0.455, "mean_absolute_difference_as_percent_of_the_mean_size": 42.3, "mean_absolute_difference_in_changes_between_members_as_percent_of_their_mean_size": 5.3}, "TASK against HSE06": {"on_each_member's_sign": {"agree": 1, "disagree": 1}, "on_each_pair's_order": {"agree": 1, "disagree": 0}, "mean_difference": -1.08, "mean_absolute_difference_as_percent_of_the_mean_size": 100.9, "mean_absolute_difference_in_changes_between_members_as_percent_of_their_mean_size": 26.3}, "r²SCAN against HSE06": {"on_each_member's_sign": {"agree": 1, "disagree": 0, "too_close_to_tell": 1}, "on_each_pair's_order": {"agree": 1, "disagree": 0}, "mean_difference": -0.94, "mean_absolute_difference_as_percent_of_the_mean_size": 87.4, "mean_absolute_difference_in_changes_between_members_as_percent_of_their_mean_size": 0.0}}}, {"quantity": "the level 0/−1, in eV over the valence edge of amorphous In₃GaZn₂O₈", "methods_and_checks": ["Plane-wave PAW DFT, with waves that fade out about a cutoff of 510 eV and end at 561, the one k-point (¼, ¼, ¼) and 0.01 eV of Gaussian smearing. The meta-GGA r²SCAN and the screened hybrid HSE06 each relaxed all the atoms, at a fixed lattice. Each cell is a periodic stack of 200 to 350 atoms or so, and a charge's images are corrected for in a model of layered dielectrics. Each charge has the lowest form that a search found near that site with the charge kept at the defect. Where a level lies outside the stack's gap, one of its charges is only metastable, and may lie several eV over a form that gives its carrier to the bands. A layer's band edges are calculated apart, in the same functional on a k-mesh, and lined up by the potential at its inner atoms. They are the bulk material's, and lack a thin layer's confinement, though a monolayer's are those of the lone sheet. A crystal's have r²SCAN's shift from spin–orbit coupling, which nothing else has, and a glass's lie in the tails of its bands. Against 10 measured levels of dangling bonds at Si and SiC under SiO₂, HSE06 was 0.58 eV off on average (28% of the gap). That failed our check, as it did no better between like cases than predicting no change. On Si its +1/0 levels were on average 0.31 eV too low (28%), and its 0/−1 levels 0.13 eV too high (12%). On SiC those of a C adatom over a second-layer C, which may not be the measured centre, were 2.01 eV too high (62%). Against 46 measured levels of main-group defects in bulk crystals, placed in the middle of such stacks' channels, HSE06 gave a value for 43, and was 0.13 eV off on average (7% of the gap). That missed our marks, but beat predicting no change between like cases. Against 24 measured levels of transition metals placed likewise, HSE06 was 0.18 eV off on average (13% of the gap). That passed our check. Against 9 measured levels in insulators, which are less surely assigned, HSE06 gave a value for 7, and was 0.54 eV off on average (8% of the insulator's calculated gap), mostly too low. That missed our marks, but beat predicting no change between like cases. Against 36 measured valence offsets at insulators, HSE06 was 0.73 eV off on average (36% of their size), mostly too low. That missed our marks, but beat predicting no change between like cases. HSE06's isotropic hyperfine couplings were a median of 22% from 9 measured ones. That missed our marks, but beat predicting no change between like cases."], "members": [{"member": "0.0 Å into the amorphous In₃GaZn₂O₈ from interface 1, amorphous In₃GaZn₂O₈ under amorphous HfO₂ (at Hf144, which was bonded to six O)", "note": "In HSE06 these two charges are never the lowest together. In HSE06's charge +1 the stack's own anions have bonded to each other (O88–O193), which takes two holes. A level that makes such a bond may be the stack's own, and the search reaches it beside only some defects.", "HSE06": 0.75, "HISS": 1.13, "TASK": -0.2, "r²SCAN": 0.0}, {"member": "1.2 Å into the amorphous HfO₂ from interface 1, amorphous In₃GaZn₂O₈ under amorphous HfO₂ (at Hf143, which was bonded to six O)", "HSE06": -0.26, "HISS": 0.25, "TASK": -1.23}, {"member": "2.1 Å into the amorphous HfO₂ from interface 1, amorphous In₃GaZn₂O₈ under amorphous HfO₂ (at Hf178, which was bonded to eight O)", "note": "In HSE06 these two charges are never the lowest together. In HSE06's charge +1 the stack's own anions have bonded to each other (O97–O242), which takes two holes. A level that makes such a bond may be the stack's own, and the search reaches it beside only some defects.", "HSE06": 0.71, "HISS": 1.22, "TASK": -0.29, "r²SCAN": -0.08}, {"member": "5.7 Å into the amorphous HfO₂ from interface 1, amorphous In₃GaZn₂O₈ under amorphous HfO₂ (at Hf180, which was bonded to six O)", "HSE06": -0.25, "HISS": 0.24, "TASK": -1.06}], "agreement": {"margin": 0.05, "HISS against HSE06": {"on_each_member's_sign": {"agree": 2, "disagree": 2}, "on_each_pair's_order": {"agree": 4, "disagree": 0, "too_close_to_tell": 2}, "mean_difference": 0.472, "mean_absolute_difference_as_percent_of_the_mean_size": 95.9, "mean_absolute_difference_in_changes_between_members_as_percent_of_their_mean_size": 10.3}, "TASK against HSE06": {"on_each_member's_sign": {"agree": 2, "disagree": 2}, "on_each_pair's_order": {"agree": 4, "disagree": 0, "too_close_to_tell": 2}, "mean_difference": -0.932, "mean_absolute_difference_as_percent_of_the_mean_size": 189.3, "mean_absolute_difference_in_changes_between_members_as_percent_of_their_mean_size": 14.8}, "r²SCAN against HSE06": {"on_each_member's_sign": {"agree": 0, "disagree": 1, "too_close_to_tell": 1}, "on_each_pair's_order": {"agree": 0, "disagree": 0, "too_close_to_tell": 1}, "mean_difference": -0.77, "mean_absolute_difference_as_percent_of_the_mean_size": 105.5, "mean_absolute_difference_in_changes_between_members_as_percent_of_their_mean_size": null}}}, {"quantity": "the formation energy of charge +1, in eV, with atoms exchanged with their elements and the Fermi level at the valence edge of amorphous In₃GaZn₂O₈", "methods_and_checks": ["Plane-wave PAW DFT, with waves that fade out about a cutoff of 510 eV and end at 561, the one k-point (¼, ¼, ¼) and 0.01 eV of Gaussian smearing. The meta-GGA r²SCAN and the screened hybrid HSE06 each relaxed all the atoms, at a fixed lattice. Each cell is a periodic stack of 200 to 350 atoms or so, and a charge's images are corrected for in a model of layered dielectrics. Each charge has the lowest form that a search found near that site with the charge kept at the defect. Where a level lies outside the stack's gap, one of its charges is only metastable, and may lie several eV over a form that gives its carrier to the bands. A layer's band edges are calculated apart, in the same functional on a k-mesh, and lined up by the potential at its inner atoms. They are the bulk material's, and lack a thin layer's confinement, though a monolayer's are those of the lone sheet. A crystal's have r²SCAN's shift from spin–orbit coupling, which nothing else has, and a glass's lie in the tails of its bands. Against 10 measured levels of dangling bonds at Si and SiC under SiO₂, HSE06 was 0.58 eV off on average (28% of the gap). That failed our check, as it did no better between like cases than predicting no change. On Si its +1/0 levels were on average 0.31 eV too low (28%), and its 0/−1 levels 0.13 eV too high (12%). On SiC those of a C adatom over a second-layer C, which may not be the measured centre, were 2.01 eV too high (62%). Against 46 measured levels of main-group defects in bulk crystals, placed in the middle of such stacks' channels, HSE06 gave a value for 43, and was 0.13 eV off on average (7% of the gap). That missed our marks, but beat predicting no change between like cases. Against 24 measured levels of transition metals placed likewise, HSE06 was 0.18 eV off on average (13% of the gap). That passed our check. Against 9 measured levels in insulators, which are less surely assigned, HSE06 gave a value for 7, and was 0.54 eV off on average (8% of the insulator's calculated gap), mostly too low. That missed our marks, but beat predicting no change between like cases. Against 36 measured valence offsets at insulators, HSE06 was 0.73 eV off on average (36% of their size), mostly too low. That missed our marks, but beat predicting no change between like cases. HSE06's isotropic hyperfine couplings were a median of 22% from 9 measured ones. That missed our marks, but beat predicting no change between like cases."], "members": [{"member": "0.0 Å into the amorphous In₃GaZn₂O₈ from interface 1, amorphous In₃GaZn₂O₈ under amorphous HfO₂ (at Hf144, which was bonded to six O)", "note": "In HSE06's charge +1 the stack's own anions have bonded to each other (O88–O193), which takes two holes. A level that makes such a bond may be the stack's own, and the search reaches it beside only some defects.", "HSE06": 5.99, "HISS": 5.82, "r²SCAN": 6.81}, {"member": "2.1 Å into the amorphous HfO₂ from interface 1, amorphous In₃GaZn₂O₈ under amorphous HfO₂ (at Hf178, which was bonded to eight O)", "note": "In HSE06's charge +1 the stack's own anions have bonded to each other (O97–O242), which takes two holes. A level that makes such a bond may be the stack's own, and the search reaches it beside only some defects.", "HSE06": 6.81, "HISS": 6.66, "r²SCAN": 7.62}], "agreement": {"margin": 0.05, "all methods": {"on_each_member's_sign": {"agree": 2, "disagree": 0}, "on_each_pair's_order": {"agree": 1, "disagree": 0}}, "HISS against HSE06": {"on_each_member's_sign": {"agree": 2, "disagree": 0}, "on_each_pair's_order": {"agree": 1, "disagree": 0}, "mean_difference": -0.16, "mean_absolute_difference_as_percent_of_the_mean_size": 2.5, "mean_absolute_difference_in_changes_between_members_as_percent_of_their_mean_size": 2.4}, "r²SCAN against HSE06": {"on_each_member's_sign": {"agree": 2, "disagree": 0}, "on_each_pair's_order": {"agree": 1, "disagree": 0}, "mean_difference": 0.815, "mean_absolute_difference_as_percent_of_the_mean_size": 12.7, "mean_absolute_difference_in_changes_between_members_as_percent_of_their_mean_size": 1.2}}}, {"quantity": "the formation energy of charge 0, in eV, with atoms exchanged with their elements", "methods_and_checks": ["Plane-wave PAW DFT, with waves that fade out about a cutoff of 510 eV and end at 561, the one k-point (¼, ¼, ¼) and 0.01 eV of Gaussian smearing. The meta-GGA r²SCAN and the screened hybrid HSE06 each relaxed all the atoms, at a fixed lattice. Each cell is a periodic stack of 200 to 350 atoms or so, and a charge's images are corrected for in a model of layered dielectrics. Each charge has the lowest form that a search found near that site with the charge kept at the defect. Where a level lies outside the stack's gap, one of its charges is only metastable, and may lie several eV over a form that gives its carrier to the bands. A layer's band edges are calculated apart, in the same functional on a k-mesh, and lined up by the potential at its inner atoms. They are the bulk material's, and lack a thin layer's confinement, though a monolayer's are those of the lone sheet. A crystal's have r²SCAN's shift from spin–orbit coupling, which nothing else has, and a glass's lie in the tails of its bands. Against 10 measured levels of dangling bonds at Si and SiC under SiO₂, HSE06 was 0.58 eV off on average (28% of the gap). That failed our check, as it did no better between like cases than predicting no change. On Si its +1/0 levels were on average 0.31 eV too low (28%), and its 0/−1 levels 0.13 eV too high (12%). On SiC those of a C adatom over a second-layer C, which may not be the measured centre, were 2.01 eV too high (62%). Against 46 measured levels of main-group defects in bulk crystals, placed in the middle of such stacks' channels, HSE06 gave a value for 43, and was 0.13 eV off on average (7% of the gap). That missed our marks, but beat predicting no change between like cases. Against 24 measured levels of transition metals placed likewise, HSE06 was 0.18 eV off on average (13% of the gap). That passed our check. Against 9 measured levels in insulators, which are less surely assigned, HSE06 gave a value for 7, and was 0.54 eV off on average (8% of the insulator's calculated gap), mostly too low. That missed our marks, but beat predicting no change between like cases. Against 36 measured valence offsets at insulators, HSE06 was 0.73 eV off on average (36% of their size), mostly too low. That missed our marks, but beat predicting no change between like cases. HSE06's isotropic hyperfine couplings were a median of 22% from 9 measured ones. That missed our marks, but beat predicting no change between like cases."], "members": [{"member": "0.0 Å into the amorphous In₃GaZn₂O₈ from interface 1, amorphous In₃GaZn₂O₈ under amorphous HfO₂ (at Hf144, which was bonded to six O)", "note": "In HSE06's charge +1 the stack's own anions have bonded to each other (O88–O193), which takes two holes. A level that makes such a bond may be the stack's own, and the search reaches it beside only some defects.", "HSE06": 7.58, "HISS": 7.94, "r²SCAN": 7.28}, {"member": "1.2 Å into the amorphous HfO₂ from interface 1, amorphous In₃GaZn₂O₈ under amorphous HfO₂ (at Hf143, which was bonded to six O)", "HSE06": 8.23, "HISS": 8.43}, {"member": "2.1 Å into the amorphous HfO₂ from interface 1, amorphous In₃GaZn₂O₈ under amorphous HfO₂ (at Hf178, which was bonded to eight O)", "note": "In HSE06's charge +1 the stack's own anions have bonded to each other (O97–O242), which takes two holes. A level that makes such a bond may be the stack's own, and the search reaches it beside only some defects.", "HSE06": 8.06, "HISS": 8.31, "r²SCAN": 7.78}, {"member": "5.7 Å into the amorphous HfO₂ from interface 1, amorphous In₃GaZn₂O₈ under amorphous HfO₂ (at Hf180, which was bonded to six O)", "HSE06": 8.65, "HISS": 8.87}], "agreement": {"margin": 0.05, "all methods": {"on_each_member's_sign": {"agree": 4, "disagree": 0}, "on_each_pair's_order": {"agree": 6, "disagree": 0}}, "HISS against HSE06": {"on_each_member's_sign": {"agree": 4, "disagree": 0}, "on_each_pair's_order": {"agree": 6, "disagree": 0}, "mean_difference": 0.257, "mean_absolute_difference_as_percent_of_the_mean_size": 3.2, "mean_absolute_difference_in_changes_between_members_as_percent_of_their_mean_size": 15.1}, "r²SCAN against HSE06": {"on_each_member's_sign": {"agree": 2, "disagree": 0}, "on_each_pair's_order": {"agree": 1, "disagree": 0}, "mean_difference": -0.29, "mean_absolute_difference_as_percent_of_the_mean_size": 3.7, "mean_absolute_difference_in_changes_between_members_as_percent_of_their_mean_size": 4.2}}}, {"quantity": "the formation energy of charge −1, in eV, with atoms exchanged with their elements and the Fermi level at the valence edge of amorphous In₃GaZn₂O₈", "methods_and_checks": ["Plane-wave PAW DFT, with waves that fade out about a cutoff of 510 eV and end at 561, the one k-point (¼, ¼, ¼) and 0.01 eV of Gaussian smearing. The meta-GGA r²SCAN and the screened hybrid HSE06 each relaxed all the atoms, at a fixed lattice. Each cell is a periodic stack of 200 to 350 atoms or so, and a charge's images are corrected for in a model of layered dielectrics. Each charge has the lowest form that a search found near that site with the charge kept at the defect. Where a level lies outside the stack's gap, one of its charges is only metastable, and may lie several eV over a form that gives its carrier to the bands. A layer's band edges are calculated apart, in the same functional on a k-mesh, and lined up by the potential at its inner atoms. They are the bulk material's, and lack a thin layer's confinement, though a monolayer's are those of the lone sheet. A crystal's have r²SCAN's shift from spin–orbit coupling, which nothing else has, and a glass's lie in the tails of its bands. Against 10 measured levels of dangling bonds at Si and SiC under SiO₂, HSE06 was 0.58 eV off on average (28% of the gap). That failed our check, as it did no better between like cases than predicting no change. On Si its +1/0 levels were on average 0.31 eV too low (28%), and its 0/−1 levels 0.13 eV too high (12%). On SiC those of a C adatom over a second-layer C, which may not be the measured centre, were 2.01 eV too high (62%). Against 46 measured levels of main-group defects in bulk crystals, placed in the middle of such stacks' channels, HSE06 gave a value for 43, and was 0.13 eV off on average (7% of the gap). That missed our marks, but beat predicting no change between like cases. Against 24 measured levels of transition metals placed likewise, HSE06 was 0.18 eV off on average (13% of the gap). That passed our check. Against 9 measured levels in insulators, which are less surely assigned, HSE06 gave a value for 7, and was 0.54 eV off on average (8% of the insulator's calculated gap), mostly too low. That missed our marks, but beat predicting no change between like cases. Against 36 measured valence offsets at insulators, HSE06 was 0.73 eV off on average (36% of their size), mostly too low. That missed our marks, but beat predicting no change between like cases. HSE06's isotropic hyperfine couplings were a median of 22% from 9 measured ones. That missed our marks, but beat predicting no change between like cases."], "members": [{"member": "0.0 Å into the amorphous In₃GaZn₂O₈ from interface 1, amorphous In₃GaZn₂O₈ under amorphous HfO₂ (at Hf144, which was bonded to six O)", "note": "In HSE06's charge +1 the stack's own anions have bonded to each other (O88–O193), which takes two holes. A level that makes such a bond may be the stack's own, and the search reaches it beside only some defects.", "HSE06": 8.33, "HISS": 9.07, "r²SCAN": 7.28}, {"member": "1.2 Å into the amorphous HfO₂ from interface 1, amorphous In₃GaZn₂O₈ under amorphous HfO₂ (at Hf143, which was bonded to six O)", "HSE06": 7.97, "HISS": 8.68, "r²SCAN": 6.93}, {"member": "2.1 Å into the amorphous HfO₂ from interface 1, amorphous In₃GaZn₂O₈ under amorphous HfO₂ (at Hf178, which was bonded to eight O)", "note": "In HSE06's charge +1 the stack's own anions have bonded to each other (O97–O242), which takes two holes. A level that makes such a bond may be the stack's own, and the search reaches it beside only some defects.", "HSE06": 8.76, "HISS": 9.52, "r²SCAN": 7.7}, {"member": "5.7 Å into the amorphous HfO₂ from interface 1, amorphous In₃GaZn₂O₈ under amorphous HfO₂ (at Hf180, which was bonded to six O)", "HSE06": 8.4, "HISS": 9.11, "r²SCAN": 7.39}], "agreement": {"margin": 0.05, "all methods": {"on_each_member's_sign": {"agree": 4, "disagree": 0}, "on_each_pair's_order": {"agree": 5, "disagree": 0, "too_close_to_tell": 1}}, "HISS against HSE06": {"on_each_member's_sign": {"agree": 4, "disagree": 0}, "on_each_pair's_order": {"agree": 5, "disagree": 0, "too_close_to_tell": 1}, "mean_difference": 0.73, "mean_absolute_difference_as_percent_of_the_mean_size": 8.7, "mean_absolute_difference_in_changes_between_members_as_percent_of_their_mean_size": 7.4}, "r²SCAN against HSE06": {"on_each_member's_sign": {"agree": 4, "disagree": 0}, "on_each_pair's_order": {"agree": 6, "disagree": 0}, "mean_difference": -1.04, "mean_absolute_difference_as_percent_of_the_mean_size": 12.4, "mean_absolute_difference_in_changes_between_members_as_percent_of_their_mean_size": 6.6}}}]}